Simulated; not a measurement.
{"formula": "Sr2PbGe2", "space_group": "Cmmm", "property": "optical response and colour of a metal", "method": {"name": "r²SCAN", "program": "dft", "known_error": "In our tests on 21 metals, its reflectance near 633 nm missed the measured one by 4 percentage points in the median, but by 19 to 28 in copper, TiN and AuAl₂, and in an earlier test by 38 in VN."}, "notes": ["The spectrum is that of independent particles, without local fields or spin–orbit coupling. The free electrons' damping isn't calculated, but taken as 0.1 eV. The transitions between bands are smeared by 0.1 eV, and their lifetimes, which would smooth peaks and dips, are left out.", "A reflectance is a flat surface's at normal incidence, and the colour is that of its mirror reflection in daylight. They and ε are means over polarisations. The film is free-standing and has that mean ε, and the sunlight is AM1.5G. The sphere is far smaller than the wavelength, and a value for a range is a mean over photon energy. The dip is the lowest clear local minimum from 390 to 750 nm, and its place is only rough.", "The lowest plasmon is taken as the first energy at which ε₁ rises through zero with an ε₂ under 2, or under 5 if that zero is sharp. The strongest peak of energy loss can lie far higher. Over 8 eV ε₁ often grazes zero, so the plasmon can be many eV wide, and another zero could have counted. Its energy hasn't been tested against measurement."], "structure": {"cell": {"a": 4.017, "b": 15.405, "c": 4.696}, "sites": [["Sr", "4i", 0, 0.1316, 0], ["Pb", "2c", 0.5, 0, 0.5], ["Ge", "4j", 0, 0.2985, 0.5]], "relaxed_in": "r²SCAN", "starting_structure": "a calculated one from the Materials Project"}, "values": {"unscreened_plasma_energy_of_free_electrons_eV": 4.08, "least_unscreened_plasma_energy_over_polarisations_eV": 3.74, "polarisation_of_plasmon_and_onset": "along a", "lowest_plasmon_eV": 12.35, "interband_onset_eV": null, "reflectance_percent": {"450 nm": 42, "550 nm": 39, "633 nm": 38, "650 nm": 38}, "permittivity_at_633_nm": {"ε1": 1.3, "ε2": 12}, "dip_in_reflectance": {"wavelength_nm": 580, "reflectance_percent": 37}, "interband_ε2": {"0.5 eV": 22, "0.75 eV": 18, "1 eV": 25, "1.25 eV": 14, "1.5 eV": 12, "2 eV": 12, "3 eV": 12, "5 eV": 5.8}, "colour_CIELAB": {"L*": 69, "a*": -1, "b*": -3, "C*": 3}, "sunlight_absorbed_by_an_opaque_piece_percent": 51, "daylight_through_a_10_nm_film_percent": 37, "width_of_hyperbolic_range_eV": 0.0, "absorption_of_a_small_sphere_in_water_um2_per_um3": {"400 to 700 nm": 15, "700 to 1350 nm": 11}, "mean_interband_ε2_from_800_to_2500_nm": 18}, "ground_state": {"method": "r²SCAN", "program": "dft", "energy_above_hull_meV_per_atom": 0, "magnetic_order": "none"}, "notes_on_the_results": {"notes": ["The free electrons' plasma energy is 4.08 eV (4.6 along a, 3.7 along b and 3.8 along c). The plasmon is given for light polarised along a, where the crystal conducts best. That polarisation's ε₁ first rises through zero at 1.71 eV, but with an ε₂ of 9.0 that is too damped to count as a plasmon. The lowest zero that is sharp, or has little loss, is the plasmon at 12.35 eV.", "Up to 8 eV, the mean ε₂ of the transitions between bands has a local peak of 25 at 1.0 eV. For light polarised along a, the ε₂ of the transitions between bands is already over 1 at 0.3 eV, the lowest energy that is looked at, so no onset is given. A clear window, in which it stays under 1 just above the plasmon, is looked for only where the plasmon lies under 5 eV.", "At 633 nm, by axis, ε is 3.0 + 9.6i along a, −2.4 + 23i along b and 3.3 + 3.4i along c. Depending on the polarisation, it reflects 37% along a, 58% along b and 18% along c, a contrast of 40 points.", "Between 0.5 and 5 eV, a small sphere of it in water absorbs with its most prominent peak at 1.62 eV, where its cross-section for each volume is 15 μm² per μm³ and ε is 0.75 + 4.8i for the polarisation that absorbs most. By 5 eV that cross-section has risen further, to 88. The sphere's plasmon needs ε₁ near −3.5 and a small ε₂.", "From 1.85 eV to 5.58 eV, ε₁ is negative for one polarisation and positive for another, and that is the widest of several such stretches. But to count as hyperbolic it has to be larger in size than ε₂ in both, and no such range is 0.05 eV wide. Within that stretch it comes nearest at 3.88 eV, where ε is −5.3 + 12i along a, −7.2 + 9.4i along b and 5.5 + 7.5i along c."]}, "run_times": {"this_property": ["r²SCAN single point with independent-particle optics (5 atoms, 450 k-points, 50 empty bands): 11 min on 4 vCPUs (AMD EPYC)."]}}